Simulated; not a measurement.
{"formula": "Rb3KTe2", "space_group": "P-4m2", "property": "refractive index and optical absorption", "method": {"name": "r²SCAN+rVV10 by independent particles, moved to HSE06's gap, without excitons, local fields, phonons or spin–orbit coupling", "program": "dft", "known_error": "In our tests on 54 crystals with direct gaps over 1.2 eV, it missed the refractive index measured below the gap by 3% on average, while Abbe numbers were about a quarter too high, and absorption near the edge was often only half the measured."}, "notes": ["If p, d or f levels of Te form a band edge, spin–orbit coupling mixes them, which can brighten a weak or forbidden transition, though not one that parity forbids.", "The onsets share the error of HSE06's gap. In our tests on 150 semiconductors to which it gave 1 to 4 eV, HSE06 missed the measured gap by 0.3 eV on average, and was up to about 1 eV too narrow in ionic ones.", "The remaining notes are on the crystal's structure and ground state.", "The gap in r²SCAN+rVV10 is typically 20 to 30% too narrow, by our tests.", "With spin–orbit coupling a gap in r²SCAN+rVV10 is usually too narrow, so it needn't be nearer the real one than the gap without."], "caution": "Some of these results are doubtful; see the notes after them.", "structure": {"cell": {"a": 5.936, "c": 8.392}, "sites": [["Rb", "1a", 0, 0, 0], ["Rb", "1b", 0.5, 0.5, 0], ["Rb", "1c", 0.5, 0.5, 0.5], ["K", "1d", 0, 0, 0.5], ["Te", "2g", 0, 0.5, 0.2558]], "relaxed_in": "r²SCAN+rVV10", "starting_structure": "a calculated one from the Open Quantum Materials Database"}, "values": {"refractive_index_at_long_wavelengths": 1.87, "electronic_permittivity": 3.49, "refractive_index_at_589_nm": 1.99, "birefringence_at_long_wavelengths": 0.0, "birefringence_at_589_nm": 0.001, "abbe_number": 8.6, "onset_of_direct_absorption_at_1_per_μm_eV": 2.96, "onset_above_band_gap_eV": 0.25, "onset_of_direct_absorption_at_10_per_μm_eV": 3.57, "direct_absorption_at_589_nm_per_μm": 0, "efficiency_of_an_ideal_solar_cell_0.5_μm_thick_by_direct_absorption_percent": 4.6}, "ground_state": {"method": "r²SCAN+rVV10", "program": "dft", "energy_above_hull_meV_per_atom": 23, "magnetic_order": "none"}, "notes_on_the_results": {"notes": ["Every transition is moved up by 0.49 eV, which makes the least direct gap 2.77 eV, as in HSE06. The band gap in HSE06 is 2.72 eV, and without phonons nothing is absorbed between the two.", "The transition across r²SCAN+rVV10's least direct gap, at Γ, is weak: its Kane energy 2|p|²/m is 0.02 eV, as a mean over polarisations (0.02 across c and 0.00 along c). That is summed over the 2 transitions within about 0.03 eV of the lowest. The first transition at that point whose mean Kane energy is 1 eV or more lies 0.18 eV higher.", "Up to 10 eV, the mean ε₂, smoothed by 0.1 eV, has peaks of 5.3 at 4.3 eV, 7.1 at 5.4 eV and 3.7 at 8.0 eV.", "Sunlight (AM1.5G) offers 3.8 mA/cm² above the band gap of 2.72 eV, of which a film 500 nm thick on a mirror, with no reflection at its front, absorbs 2.1 by direct transitions. With only the radiative loss of a perfect absorber with that gap, a film's efficiency would be 4.6%.", "Spin–orbit coupling, which is left out, narrows the least direct gap by 0.20 eV, and may move the onsets by as much. The Abbe number would be lower, with the edge so near to blue light."]}, "run_times": {"this_property": ["HSE06 single point (6 atoms, 32 k-points): 12 s on 16 vCPUs (Intel Xeon).", "r²SCAN+rVV10 single point with independent-particle optics (6 atoms, 64 k-points, 83 bands, k·p interpolation between the k-points): 63 s on 4 vCPUs (Intel Xeon).", "r²SCAN+rVV10 single point with independent-particle optics (6 atoms, 64 k-points, 1 k-point for the optics, 16 empty bands): 25 s on 4 vCPUs (Intel Xeon).", "Together these used 9.1 vCPU-minutes."]}}